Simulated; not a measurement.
{"formula": "Tl2Sc2NpS6", "space_group": "C2/m", "property": "Mössbauer parameters", "of": {"nucleus": "237Np"}, "method": {"name": "r²SCAN+rVV10", "program": "dft", "known_error": "In our tests its isomer shifts missed 6 measured ones by 6 mm/s on average, of a range of 92."}, "notes": ["The parameters are for atoms at rest. They are calculated with harder PAW data than usual. Velocities are for the γ ray of 59.54 keV. The coupling is eQVzz, for the ground level's tabulated quadrupole moment Q of +3886 mb (Stone, IAEA, INDC(NDS)-0833, 2021).", "The isomer shift is against NpAl₂, from the density at the nucleus by a straight line that is fitted to the measured shifts of 6 sites. So few sites, of which only one is in a metal, make the known error itself unsure. The one of Np(VI) was missed by 16 mm/s when it was left out of the fit. We haven't compared this nucleus's calculated couplings with measured ones.", "Spin–orbit coupling is left out, which can move the gradients at and beside Tl and Np. In our tests it moved some heavy elements' by next to nothing, and Bi's in Bi₂Se₃ by over half.", "The gradients are those of the magnetic state, whose order, uneven filling of the orbitals or slight distortion can give a site a gradient or an asymmetry that the structure's symmetry forbids.", "The remaining notes are on the crystal's structure and ground state.", "A partly filled 5f shell has several states in r²SCAN, and a calculation can end in one that is up to 0.1 eV per atom above the lowest, with another gap and another ranking of the magnetic orders.", "The ground state's moments on neptunium are the spins alone, without the orbital moments that spin–orbit coupling brings. The real moments on neptunium, and their order, may be quite different, or they may vanish.", "r²SCAN puts the filled 5f levels of neptunium too high and the empty ones too low, so the real gap may be much wider than r²SCAN's.", "With spin–orbit coupling a gap in r²SCAN+rVV10 is usually too narrow, so it needn't be nearer the real one than the gap without.", "r²SCAN+rVV10 can choose the wrong magnetic order, or give one to a crystal that really has none."], "caution": "The crystal's structure or ground state is in some doubt; see the notes after the results.", "values": {"sites": {"Np": {"isomer_shift_mm_per_s": -5, "quadrupole_coupling_mm_per_s": null}}}, "structure": {"cell": {"a": 6.597, "b": 11.482, "c": 7.794, "beta": 106.4}, "sites": [["Tl", "4g", 0, 0.1656, 0], ["Sc", "4h", 0, 0.333, 0.5], ["Np", "2c", 0, 0, 0.5], ["S", "4i", 0.2795, 0, 0.3083], ["S", "8j", 0.234, 0.1717, 0.6913]], "relaxed_in": "r²SCAN+rVV10", "starting_structure": "a calculated one from the Alexandria database"}, "ground_state": {"method": "r²SCAN+rVV10", "program": "dft", "energy_above_hull_meV_per_atom": 22, "magnetic_order": "antiferromagnetic", "kind_of_order_is_decided_in_this_method": false}, "notes_on_the_results": {"notes": ["At Np the calculation gives a quadrupole coupling eQVzz of +29.87 mm/s, from Vzz = +15.3 at 54° to its shortest bond (to S) and η = 0.15, with Vzz in 10²¹ V/m².", "No quadrupole coupling is given as a value, since the f shell may be partly filled, and this calculation can't be relied on for which of its orbitals are filled.", "No hyperfine field is given, since at Np it usually comes mostly from the 5f electrons' orbital moment, which needs spin–orbit coupling.", "The remaining notes are on the crystal's structure and ground state.", "The magnetic order is undecided, since the orders that were compared may have ended in different structures or states."]}, "run_times": {"this_property": ["r²SCAN+rVV10 single point with electric field gradients (22 atoms, 90 k-points, spin-polarised, 800 eV cutoff): 12 min on 16 vCPUs (Intel Xeon)."]}}